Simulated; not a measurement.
{"series": "Core levels of the products of the adsorption of the compounds MF3 on hydroxylated monoclinic ZrO₂(-111), with 4.5 bridging OH per nm²", "what_changes": "the central atom M", "about": "These values are gathered from the members' own records, and the series may have further members that aren't given here. A pair of members is compared in the methods that have both. The methods disagree on it if two put it in opposite orders, each by more than any stated margin, and it's otherwise too close to tell if one is within that margin. Signs are counted likewise. A percentage is null where the mean size is within the margin. Agreement between methods doesn't show that they're right.", "quantities": [{"quantity": "F 1s binding energy from the clean face's vacuum level, in eV", "methods_and_checks": ["Plane-wave PAW DFT in VASP 6.6.1, as the difference of total energies with and without a core hole, corrected on a surface for the hole's periodic images. Each functional takes the same structure, which r²SCAN+rVV10 in our DFT code relaxed, mostly from a learned potential's proposal. Each element's binding energies are tied to one measured line, so the functionals' agreement on their size shows little, and it's their changes between members that test them. The runs have a frozen core, and on our test molecules r²SCAN's 2p shifts of Al, Si, P and S were on average 6 to 7% larger than all-electron PySCF's, by up to 0.6 eV, and some metals' were off by as large a share or more. A small shift whose initial- and final-state parts nearly cancel can be off by a larger one. A member with unlike atoms of an element gives the sort that its note names. Unless the quantity names an element, that atom can be of another element from one member to the next, as the one that binds comes first. Outside metals each face has its own zero, its vacuum level, so a change of binding energy between faces includes that of their potentials, and spectra wouldn't show it as it stands. Members can differ in their site and coverage, and their own records have the known errors."], "members": [{"member": "NF3", "note": "1s of F, bonded to Zr of the surface; the mean of 2 at 688.52 and 1 at 688.76 in r²SCAN; its own record has a doubt; its sort is unchecked against measurements. At least one line's energy was slow to settle, probably as electrons drifted into a level that the hole pulls down, so every functional's value may include some or all of that transfer.", "r²SCAN": 688.6, "HSE06": 688.57, "PBEsol": 688.65}, {"member": "ClF3", "note": "1s of F, bonded to Zr of the surface; its sort is unchecked against measurements", "r²SCAN": 688.59, "HSE06": 688.53, "PBEsol": 688.62}], "agreement": {"margin": 0.1, "all methods": {"on_each_member's_sign": {"agree": 2, "disagree": 0}, "on_each_pair's_order": {"agree": 0, "disagree": 0, "too_close_to_tell": 1}}, "HSE06 against r²SCAN": {"on_each_member's_sign": {"agree": 2, "disagree": 0}, "on_each_pair's_order": {"agree": 0, "disagree": 0, "too_close_to_tell": 1}, "mean_difference": -0.045, "mean_absolute_difference_as_percent_of_the_mean_size": 0.0, "mean_absolute_difference_in_changes_between_members_as_percent_of_their_mean_size": null}, "PBEsol against r²SCAN": {"on_each_member's_sign": {"agree": 2, "disagree": 0}, "on_each_pair's_order": {"agree": 0, "disagree": 0, "too_close_to_tell": 1}, "mean_difference": 0.04, "mean_absolute_difference_as_percent_of_the_mean_size": 0.0, "mean_absolute_difference_in_changes_between_members_as_percent_of_their_mean_size": null}}}, {"quantity": "shift of the named atom's line from the free molecule's, in eV", "methods_and_checks": ["Plane-wave PAW DFT in VASP 6.6.1, as the difference of total energies with and without a core hole, corrected on a surface for the hole's periodic images. Each functional takes the same structure, which r²SCAN+rVV10 in our DFT code relaxed, mostly from a learned potential's proposal. Each element's binding energies are tied to one measured line, so the functionals' agreement on their size shows little, and it's their changes between members that test them. The runs have a frozen core, and on our test molecules r²SCAN's 2p shifts of Al, Si, P and S were on average 6 to 7% larger than all-electron PySCF's, by up to 0.6 eV, and some metals' were off by as large a share or more. A small shift whose initial- and final-state parts nearly cancel can be off by a larger one. A member with unlike atoms of an element gives the sort that its note names. Unless the quantity names an element, that atom can be of another element from one member to the next, as the one that binds comes first. Outside metals each face has its own zero, its vacuum level, so a change of binding energy between faces includes that of their potentials, and spectra wouldn't show it as it stands. Members can differ in their site and coverage, and their own records have the known errors."], "members": [{"member": "NF3", "note": "1s of F, bonded to Zr of the surface; the mean of 2 at -6.28 and 1 at -6.04 in r²SCAN; counted from free NF3's F bonded to N; its own record has a doubt; its sort is unchecked against measurements. At least one line's energy was slow to settle, probably as electrons drifted into a level that the hole pulls down, so every functional's value may include some or all of that transfer.", "r²SCAN": -6.2, "HSE06": -6.28, "PBEsol": -6.12}, {"member": "ClF3", "note": "2p3/2 of Cl in ClF, bonded to F, and to 2 O of the surface; counted from free ClF3's Cl bonded to 3 F; its own record has a doubt; its sort is unchecked against measurements. Its energy was slow to settle, probably as electrons drifted into a level that the hole pulls down, so every functional's value may include some or all of that transfer.", "r²SCAN": -4.9, "HSE06": -4.66, "PBEsol": -4.81}], "agreement": {"margin": 0.1, "all methods": {"on_each_member's_sign": {"agree": 2, "disagree": 0}, "on_each_pair's_order": {"agree": 1, "disagree": 0}}, "HSE06 against r²SCAN": {"on_each_member's_sign": {"agree": 2, "disagree": 0}, "on_each_pair's_order": {"agree": 1, "disagree": 0}, "mean_difference": 0.08, "mean_absolute_difference_as_percent_of_the_mean_size": 2.9, "mean_absolute_difference_in_changes_between_members_as_percent_of_their_mean_size": 24.6}, "PBEsol against r²SCAN": {"on_each_member's_sign": {"agree": 2, "disagree": 0}, "on_each_pair's_order": {"agree": 1, "disagree": 0}, "mean_difference": 0.085, "mean_absolute_difference_as_percent_of_the_mean_size": 1.5, "mean_absolute_difference_in_changes_between_members_as_percent_of_their_mean_size": 0.8}}}, {"quantity": "shift from the substrate's own line, of a surface atom that the species has changed, in eV", "methods_and_checks": ["Plane-wave PAW DFT in VASP 6.6.1, as the difference of total energies with and without a core hole, corrected on a surface for the hole's periodic images. Each functional takes the same structure, which r²SCAN+rVV10 in our DFT code relaxed, mostly from a learned potential's proposal. Each element's binding energies are tied to one measured line, so the functionals' agreement on their size shows little, and it's their changes between members that test them. The runs have a frozen core, and on our test molecules r²SCAN's 2p shifts of Al, Si, P and S were on average 6 to 7% larger than all-electron PySCF's, by up to 0.6 eV, and some metals' were off by as large a share or more. A small shift whose initial- and final-state parts nearly cancel can be off by a larger one. A member with unlike atoms of an element gives the sort that its note names. Unless the quantity names an element, that atom can be of another element from one member to the next, as the one that binds comes first. Outside metals each face has its own zero, its vacuum level, so a change of binding energy between faces includes that of their potentials, and spectra wouldn't show it as it stands. Members can differ in their site and coverage, and their own records have the known errors."], "members": [{"member": "NF3", "note": "3d5/2 of surface Zr bonded to 6 O, and to F of the species; its sort is unchecked against measurements", "r²SCAN": 0.25, "HSE06": 0.28, "PBEsol": 0.24}, {"member": "ClF3", "note": "3d5/2 of surface Zr bonded to 6 O, and to F of the species; its sort is unchecked against measurements", "r²SCAN": 0.12, "HSE06": 0.12, "PBEsol": 0.13}], "agreement": {"margin": 0.1, "all methods": {"on_each_member's_sign": {"agree": 2, "disagree": 0}, "on_each_pair's_order": {"agree": 1, "disagree": 0}}, "HSE06 against r²SCAN": {"on_each_member's_sign": {"agree": 2, "disagree": 0}, "on_each_pair's_order": {"agree": 1, "disagree": 0}, "mean_difference": 0.015, "mean_absolute_difference_as_percent_of_the_mean_size": 8.1, "mean_absolute_difference_in_changes_between_members_as_percent_of_their_mean_size": 23.1}, "PBEsol against r²SCAN": {"on_each_member's_sign": {"agree": 2, "disagree": 0}, "on_each_pair's_order": {"agree": 1, "disagree": 0}, "mean_difference": 0.0, "mean_absolute_difference_as_percent_of_the_mean_size": 5.4, "mean_absolute_difference_in_changes_between_members_as_percent_of_their_mean_size": 15.4}}}]}